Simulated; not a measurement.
{"fragment": "CF2CCHC(CF2)OH", "formula": "C5H2OF4", "face": "θ-CuAl₂(001)", "about": "Part of a network of reactions for the thermal atomic layer deposition of CuAl2 on itself. The slab was cut from the crystal at rev-vdW-DF2's lattice (a = 6.044, c = 4.870 Å), and is 7.1 Å thick, with its lowest 55% of atoms held and Al outermost. In rev-vdW-DF2 it had the lowest surface energy of 29 endings of 9 low-index faces that aren't polar, each in its smallest cell, at chemical potentials midway between those of the film's equilibria with its two neighbouring solids. In rev-vdW-DF2's tests of this slab with Cl, CO and an adatom, a finer k-mesh than the energies' moved an energy of adsorption by up to 0.07 eV (5.8%), a wider cell (where the site was the same) by 0.02 eV (1.8%), and more held layers by 0.10 eV (8.0%), where the percentages are of those energies' mean size. The film is taken to be this form of the crystal, though it may grow in another, or be amorphous.", "method": "Plane-wave PAW DFT. rev-vdW-DF2 made the structures and vibrations, from starts that learned potentials proposed, and r²SCAN+rVV10, optB88-vdW and RPBE are single points on those structures. optB88-vdW is close kin to rev-vdW-DF2, so their agreement shows little, and RPBE has no dispersion, so it binds large fragments too weakly. A star marks what is adsorbed. Each fragment is alone in its cell on a clean face, where a film that grows is crowded and rough. Energies are electronic, with no zero-point energy unless they say so. The slab is Al80Cu30, with its lowest 60 atoms held, in a cell of 1.83 nm² by 25 Å, with a dipole correction. Its k-mesh is 2×2 shifted for structures and 3×3 for energies, which are extrapolated from a Gaussian smearing of 0.2 eV. Each energy had a search for lower electronic states. rev-vdW-DF2's also tested for a magnet, and the other methods have spin only where it found one. Free molecules and solids were relaxed in rev-vdW-DF2 too, in cells and meshes of their own, and each method has one cutoff for them and the slab. Atoms count as bonded within 1.22 times the sum of their covalent radii plus 0.1 Å, and hollows of different stacking aren't told apart. Wavenumbers are with the slab held still, so by the reduced mass the stretch of a bond to one of its atoms is too low, by up to about half where that atom is much the lighter.", "search": "The learned potential PET-MAD relaxed 112 starts, which were made by docking it at random sites. It then tried 96 changes to the lowest. Another learned potential relaxed 144 more starts. DFT relaxed 4 of the proposed structures.", "known_errors": ["Against 9 binding energies of H, O and small molecules on Ru, Rh and Ir, derived from measurements, the mean absolute error was 0.33 eV (29% of the mean size) in rev-vdW-DF2, 0.49 (43%) in r²SCAN+rVV10, 0.33 (29%) in optB88-vdW and 0.29 (25%) in RPBE. In rev-vdW-DF2, all of them were too strong. RPBE's error is mostly that of NH₃ and two alkanes, which it binds too weakly or not at all. In rev-vdW-DF2, 7 differences between them of over 0.2 eV (0.61 on average) were 25% off, and 100% had the right sign. So rev-vdW-DF2 missed our pass mark (0.2 eV and 25%, with differences under 50% off and 85% right in sign). Trends between faces are barely tested. No measured case had a halogen, a precursor or a large ligand, or was on Mo or a compound.", "A random 75 early fragments were searched again, about three times as hard and from another seed. In rev-vdW-DF2 that found a state over 0.1 eV lower (3% of a mean formation energy) in 6 of them, by at most 0.8 eV. The larger ones among them had had about 50 to 65 starts on PET-MAD, where later ones have 112."], "first_starts_that_became_something_else_on_PET-MAD": {"CF2CCHC(CF)OH* + F*": 17, "CFCCHC(CF)OH* + 2 F*": 16, "CFCCHC(CF2)OH* + F*": 13, "CCCHC(CF2)OH* + 2 F*": 10, "others": 12}, "adsorption_energy_eV": {"reaction": "CF2CCHC(CF2)OH(g) → CF2CCHC(CF2)OH*", "rev-vdW-DF2": -3.28, "r²SCAN+rVV10": -3.4, "optB88-vdW": -3.47, "RPBE": -1.92, "range": "1.55 eV, 51% of their mean size (0.19 eV without RPBE)", "signs": "agree"}, "formation_energy_eV": {"reaction": "H2O(g) + 5 CH4(g) + 4 HF(g) → CF2CCHC(CF2)OH* + 12 H2(g)", "rev-vdW-DF2": 8.03, "r²SCAN+rVV10": 8.98, "optB88-vdW": 7.68, "RPBE": 10.39, "range": "2.71 eV, 31% of their mean size (1.30 eV without RPBE)", "signs": "agree"}, "desorption": {"about": "Whole, by detailed balance with an ideal gas, assuming that every collision sticks with no barrier, on 15 sites a nm². It may react sooner. The adsorbate's atoms vibrate harmonically on a rigid slab, with imaginary modes and those under 50 cm⁻¹ raised to that, which understates the entropy of what is loosely bound.", "°C": [200, 300, 400], "rev-vdW-DF2_zero_point_change_on_adsorbing_eV": -0.05, "free_energy_of_adsorption_at_10_Pa_eV": {"rev-vdW-DF2": [-1.73, -1.4, -1.07], "r²SCAN+rVV10": [-1.86, -1.52, -1.2], "optB88-vdW": [-1.92, -1.59, -1.26], "RPBE": [-0.37, -0.04, 0.29]}, "log10_rate_constant_per_s": {"rev-vdW-DF2": [-14.6, -8.5, -4.3], "r²SCAN+rVV10": [-16.0, -9.6, -5.2], "optB88-vdW": [-16.7, -10.2, -5.7], "RPBE": [-0.2, 3.4, 5.9], "range": [16.5, 13.6, 11.6], "range_without_RPBE": [2.1, 1.7, 1.4]}}, "in_rev-vdW-DF2": {"bonded": "C to 1 Al (×3); C to 2 Al", "bonds_to_the_slab_Å": {"C4–Al(s)": [2.31], "C6–Al(s)": [2.02, 2.04], "C7–Al(s)": [2.13], "C10–Al(s)": [2.2]}, "own_bonds_Å": {"O1–C3": 1.34, "C3–C4": 1.4, "C4–C6": 1.52, "C6–C7": 1.49, "C7–F8": 1.39, "C7–F9": 1.5, "C3–C10": 1.5, "C10–F11": 1.39, "C10–F12": 1.38}, "bader_charge_e": -2.99, "bader_charges_e": {"O1": -1.14, "C3": 0.57, "C4": -0.33, "C6": -1.2, "C7": 0.37, "F8": -0.64, "F9": -0.63, "C10": 0.62, "F11": -0.65, "F12": -0.63}, "work_function_eV": {"clean": 4.06, "with_it": 4.66}, "largest_move_of_a_slab_atom_Å": 0.69, "wavenumbers_cm-1": "60 65 110 139 153 164 172 187 197 221 284 315 340 393 473 486 511 557 605 652 679 753 788 803 848 864 952 986 1017 1098 1136 1265 1369 1449 2989 3157", "poses_and_their_eV_above_it_on_the_structures_mesh": [["C to 1 Al (×3); C to 2 Al", 0.0], ["O to 1 Al; C to 1 Al (×3); C to 2 Al", 0.21], ["O to 1 Al; C to 2 Al; C to 1 Al (×2)", 0.22]], "structure_Å": "O1 0.00 0.00 2.45; H2 0.59 0.80 2.53; C3 0.76 -1.10 2.41; C4 2.10 -1.04 2.01; H5 2.76 -1.83 2.42; C6 2.69 0.21 1.36; C7 3.00 1.51 2.02; F8 3.90 1.40 3.08; F9 1.78 2.00 2.72; C10 -0.07 -2.35 2.47; F11 0.73 -3.41 2.90; F12 -1.08 -2.22 3.40; Al(s) 1.89 -2.30 0.08; Al(s) 1.48 0.78 -0.17; Al(s) 4.22 -0.15 0.08; Al(s) 3.54 2.87 0.48; Al(s) -0.95 -2.73 0.50"}, "doubts": ["Some of these results are doubtful; see the notes after them."], "notes_on_the_results": {"doubts": ["In DFT 1 of its 4 starts didn't stay whole, and the lowest of those became CF2CCHC(CF)OH* + F*, so this minimum may be a high and short-lived one, whose energy is no guide to how strongly the face binds it."]}, "run_times": ["a search for a fragment's poses with the learned potential PET-MAD (122 atoms): 1,403 s on 16 vCPUs (AMD EPYC).", "relaxations with a learned potential, and not DFT (122 atoms): 42 s on one shared H100.", "rev-vdW-DF2 relaxation of a slab, 5 runs (110 to 122 atoms): 31 to 555 s each on 16 vCPUs (AMD EPYC).", "rev-vdW-DF2 single point on a slab, with a search for lower electronic states, 3 runs (110 to 122 atoms): 31 to 379 s each on 16 vCPUs (AMD EPYC).", "r²SCAN+rVV10 single point on a slab, with a search for lower electronic states, 2 runs (110 to 122 atoms): 165 to 272 s each on 16 vCPUs (AMD EPYC).", "optB88-vdW single point on a slab, with a search for lower electronic states, 2 runs (110 to 122 atoms): 66 to 120 s each on 16 vCPUs (AMD EPYC).", "RPBE single point on a slab, with a search for lower electronic states, 2 runs (110 to 122 atoms): 41 to 95 s each on 16 vCPUs (AMD EPYC).", "rev-vdW-DF2 force constants of an adsorbate by finite differences in the DFT code, 2 runs (122 atoms): 967 to 1,158 s each on 16 vCPUs (AMD EPYC)."]}